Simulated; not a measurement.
{"formula": "Ca3PtAu2", "space_group": "Cmmm", "property": "Mössbauer parameters", "of": {"nucleus": "197Au"}, "method": {"name": "r²SCAN", "program": "dft", "known_error": "In our tests on ten salts, and no alloy, its splittings missed the measured ones by 0.4 mm/s on average, and by as much where they were small."}, "notes": ["Spin–orbit coupling is left out, which can move the gradients at and beside Pt and Au. In our tests it moved some heavy elements' by next to nothing, and Bi's in Bi₂Se₃ by over half.", "The line was fitted to shifts from −1.47 to +2.45 mm/s, so one outside that range may be further off."], "caution": "Some of these results are doubtful; see the notes after them.", "values": {"sites": {"Au1": {"isomer_shift_mm_per_s": null, "quadrupole_splitting_mm_per_s": null}, "Au2": {"isomer_shift_mm_per_s": null, "quadrupole_splitting_mm_per_s": null}, "Au3": {"isomer_shift_mm_per_s": null, "quadrupole_splitting_mm_per_s": null}}}, "structure": {"cell": {"a": 5.019, "b": 15.064, "c": 7.161}, "sites": [["Ca", "4k", 0, 0, 0.244], ["Ca", "8n", 0, 0.3304, 0.2401], ["Pt", "4i", 0, 0.1647, 0], ["Au", "2b", 0.5, 0, 0], ["Au", "2c", 0.5, 0, 0.5], ["Au", "4j", 0, 0.1661, 0.5]], "relaxed_in": "r²SCAN", "starting_structure": "a calculated one from the Alexandria database"}, "ground_state": {"method": "r²SCAN", "program": "dft", "energy_above_hull_meV_per_atom": 40, "magnetic_order": "none"}, "notes_on_the_results": {"notes": ["The parameters are for atoms at rest. They are calculated with harder PAW data than usual. Velocities are for the γ ray of 77.3 keV. A site's number counts its element's sites in the structure's order.", "At Au1 the isomer shift comes out as +6.88 mm/s.", "At Au1 the quadrupole splitting comes out as 0.16 mm/s in size. That isn't given as a value, since a coarser mesh of k-points changes it by 0.26 mm/s.", "At Au2 the isomer shift comes out as +6.56 mm/s.", "At Au2 the quadrupole splitting comes out as 0.16 mm/s in size. That isn't given as a value, since a coarser mesh of k-points changes it by 0.26 mm/s.", "At Au3 the isomer shift comes out as +6.68 mm/s.", "At Au3 the quadrupole splitting comes out as 0.18 mm/s in size. That isn't given as a value, since a coarser mesh of k-points changes it by 0.18 mm/s.", "The isomer shift is against a source in Pt, from the density at the nucleus by a straight line that is fitted to the measured shifts of 12 sites. It misses those by nearly a fifth of their range, so the shift isn't given as a value."]}, "run_times": {"this_property": ["r²SCAN single point with electric field gradients (12 atoms, 648 k-points, 800 eV cutoff): 81 s on 16 vCPUs (AMD EPYC).", "r²SCAN single point with electric field gradients (12 atoms, 320 k-points, 800 eV cutoff): 80 s on 4 vCPUs (AMD EPYC).", "Together these used 27 vCPU-minutes."]}}